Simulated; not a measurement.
{"formula": "Pt2NiSi", "space_group": "Fmmm", "property": "orbital make-up of the electronic states", "method": {"name": "r²SCAN, with Löwdin's projections of the states", "program": "our DFT code", "known_error": "In our tests on 61 crystals, our DFT code and VASP agreed within 0.05 eV on a centre and 1 point on a share nine times in ten, but another choice of orbitals often changes a share by 10 to 60% of itself, and typically moves a centre by 0.1 eV, or by 0.3 for an early metal's d and 0.7 for a metal's p."}, "notes": ["Our DFT code projects the states on free atoms' orbitals, made orthogonal by Löwdin's method, and our own script averages over energy, so counts and shares are approximate.", "A shell's centre is the mean energy of the middle 80% of its filled states, over all its element's atoms, and its marks are the means around their 10% and 90% points. Its count includes its share of the bonds, so a formally empty shell has one too.", "Energies are from the Fermi level, and states are counted down to −12 eV, or −17 for Si 3p. A shell may have gaps between its marks, so its centre is a mean and needn't be a level. Weight in a distant band can pull a mark far out, and the centre too.", "Densities of states are of both spins, and are converged to about 5%, except beside narrow peaks and in dips. Those at the Fermi level are averaged over about 0.1 eV, so beside a steep edge they take in its tail.", "The rest of the states lies in shells that aren't named, such as most elements' outer s, or in no orbital, as between the atoms. Most metals' empty p shells aren't projected on, so their neighbours' counts and shares take in part of that weight.", "These states are calculated without spin–orbit coupling, which would split Pt 5d."], "structure": {"cell": {"a": 7.28, "b": 7.528, "c": 7.758}, "sites": [["Pt", "8f", 0.25, 0.25, 0.25], ["Pt", "8g", 0.1896, 0, 0], ["Ni", "8h", 0, 0.3176, 0], ["Si", "8i", 0, 0, 0.2604]], "relaxed_in": "r²SCAN", "starting_structure": "a calculated one from the Alexandria database"}, "values": {"filled_shells": {"Pt 5d": {"electrons_per_atom": 9.0, "centre_eV": -4.08, "lower_mark_eV": -6.7, "upper_mark_eV": -1.4}, "Ni 3d": {"electrons_per_atom": 8.9, "centre_eV": -1.89, "lower_mark_eV": -4.2, "upper_mark_eV": -0.6}, "Si 3p": {"electrons_per_atom": 2.8, "centre_eV": -5.59, "lower_mark_eV": -8.1, "upper_mark_eV": -2.2}}, "states_at_the_fermi_level_per_eV_per_atom": 0.26, "mean_states_per_eV_per_atom_in_ranges_from_the_fermi_level": {"−1.5 to 0 eV": 0.96, "−0.3 to 0 eV": 0.57, "0 to 0.3 eV": 0.24, "0 to 1.5 eV": 0.37}, "shares_at_the_fermi_level_percent": {"Pt 5d": 41, "Ni 3d": 39, "Si 3p": 9, "the rest": 11}, "states_at_the_fermi_level_per_eV_per_atom_of_its_element": {"Pt 5d": 0.21, "Ni 3d": 0.4, "Si 3p": 0.088}}, "ground_state": {"method": "r²SCAN", "program": "our DFT code", "energy_above_hull_meV_per_atom": 72, "magnetic_order": "none"}, "notes_on_the_results": {"notes": ["Within 1.5 eV of the Fermi level the density of states, per eV and atom and averaged over about 0.1 eV, is highest (1.64) at the lower end of that range. Within 1.5 eV of the Fermi level it is lowest (0.21) at +0.10 eV."]}, "run_times": {"this_property": ["Our DFT code, r²SCAN single point with density of states (8 atoms, 9×9×9 k-mesh, 17×17×17 k-mesh for the density of states): 26 s on 16 vCPUs (AMD EPYC)."]}}